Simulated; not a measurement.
{"formula": "Sc", "space_group": "P6_3/mmc", "property": "the elastic constants, and the bulk, shear and Young's moduli", "method": {"name": "small strains, starting from the crystal as relaxed in r²SCAN+D3", "program": "our DFT code", "run_in": "r²SCAN+D3", "as_run": ["Our DFT code strained the relaxed crystal, in r²SCAN+D3."], "in_general": "The cell is strained slightly along each independent direction, its atoms are relaxed, and the elastic constants are read from the stresses, in the ground state's own method and magnetic order. The moduli are Hill's means for a dense polycrystal at 0 K. They say how a perfect crystal gives at first, and nothing of when it yields or breaks. Our DFT code, VASP or ABINIT gives the forces and stresses, and our own scripts fit the constants to them. Outside our DFT code they also relax the atoms, and they correct VASP's stress for its cutoff."}, "notes": ["Our DFT code strained the relaxed crystal, in r²SCAN+D3."], "values": {"bulk_modulus_in_GPa": 59, "shear_modulus_in_GPa": 38, "Young's_modulus_in_GPa": 95}, "structure": {"cell": {"a": 3.265, "c": 5.294}, "sites": [["Sc", "2c", "1/3", "2/3", 0.25]], "relaxed_in": "r²SCAN+D3", "starting_structure": "a measured one from the Crystallography Open Database"}, "notes_on_the_results": {"notes": ["Elastic constants in GPa (atoms relaxed under strains of about 2%, x along a and y in the plane of a and b): C₁₁ = 112, C₁₂ = 45.0, C₁₃ = 21.5, C₃₃ = 129, C₄₄ = 36.5.", "A polycrystal, by Hill's mean: bulk modulus 58.8 GPa, shear modulus 38.4 GPa, Young's modulus 94.5 GPa, Poisson's ratio 0.23."]}, "run_times": {"this_calculation": ["Our DFT code, r²SCAN+D3 relaxation in a fixed cell for the elastic constants, 5 runs (2 atoms, 10,000 k-points, spin-polarised): from 9 s (1 step) to 2.4 min (4 steps) on 16 vCPUs, summing to 4.5 min."]}}